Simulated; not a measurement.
{"formula": "BaLaCuCmO5", "space_group": "Cmmm", "property": "magnetic ordering temperature, exchange couplings and magnons", "method": {"name": "r²SCAN+U (U = 3 eV on Cu) fit to collinear orders' energies, with a classical Monte Carlo", "program": "The DFT code and UppASD 6.0.2", "known_error": "Our tests had too few crystals with such spins to give its error."}, "notes": ["These values belong to the calculated collinear order, which may well not be the real one, and another order would have others.", "The couplings are from the energies of collinear orders, with the relaxed crystal held. 13 runs were made, in cells of up to 36 atoms. The k-meshes have 16 to 32 points.", "The Curie–Weiss temperature is much rougher than an ordering temperature, and can have the wrong sign where couplings compete.", "With a U the couplings and magnons may still be too strong. Classical spins order too low, which can hide that in the temperature.", "An element's sites are numbered as they come in the structure.", "The remaining notes are on the crystal's structure and ground state.", "Nearly all the compounds of Cm from which the hull is built are copies of like elements' compounds, so a missing competing phase is likelier than usual.", "In our tests on ten oxides and oxychlorides of divalent Cu, the gap in r²SCAN with a U missed measured ones by 0.4 eV on average, and was from 1.0 too narrow to 0.4 too wide.", "With spin–orbit coupling a gap in r²SCAN+U is usually too narrow, so it needn't be nearer the real one than the gap without.", "r²SCAN+U can choose the wrong magnetic order, or give one to a crystal that really has none."], "caution": "Some of these results are doubtful; see the notes after them.", "structure": {"cell": {"a": 9.487, "b": 9.606, "c": 5.847}, "sites": [["Ba", "4e", 0.25, 0.25, 0], ["La", "4j", 0, 0.1742, 0.5], ["Cu", "2a", 0, 0, 0], ["Cu", "2b", 0.5, 0, 0], ["Cm", "4h", 0.3273, 0, 0.5], ["O", "4f", 0.25, 0.25, 0.5], ["O", "8n", 0, 0.363, 0.2416], ["O", "8o", 0.1436, 0, 0.2389]], "relaxed_in": "r²SCAN+U (U = 3 eV on Cu)", "starting_structure": "a guess, made by putting other elements into another crystal's structure, with its cell estimated from like compounds, by learned potentials and a fit to DFT's volumes"}, "values": {"neel_temperature_K": null}, "ground_state": {"method": "r²SCAN+U", "program": "dft", "energy_above_hull_meV_per_atom": 6, "magnetic_order": "antiferromagnetic"}, "notes_on_the_results": {"notes": ["Because of the f moments of Cm, none of the figures below is given as a value.", "They are fitted to E = −Σ J e·e over pairs of unit vectors, so a positive J favours parallel spins. There are 7 couplings, out to 5.8 Å, which take in those of longer bonds. The fit has no separate term for 3 bonds within that reach, the shortest at 5.85 Å, so their couplings are either missing or taken in by others. The fit misses the energies by 0.03 meV per spin, where those energies span 13 meV per spin. The spins are Cu1 1.0, Cu2 1.0 and Cm 7.0 μB, by the orders' net moments. Spin–orbit coupling is left out, and the functional describes the f moments of Cm badly, so what follows may be far from the truth.", "The chief couplings in meV, each with the first atom's number of such neighbours and how their spins lie: Cm–Cm −1.57 (1 at 3.28 Å, opposed), −0.73 (2 at 5.02 Å, half opposed); Cu2–Cm −0.21 (4 at 3.35 Å, half opposed); Cu1–Cm −6.04 (4 at 4.26 Å, opposed); Cu1–Cu2 +0.23 (2 at 4.74 Å, half opposed), +0.32 (2 at 4.80 Å, half opposed); Cu1–Cu1 −0.79 (2 at 5.85 Å, parallel).", "All of one atom's couplings add up to: Cu1 +22.6, Cu2 0.00, Cm +13.6 meV. In such a sum each counts as positive where it favours this order. In the model, parallel spins lie 13 meV per spin above this order, with the structure held.", "Cooled in UppASD, the model ends in a spiral or canted state, 0.17 meV per spin below this order. That gain is 2.7% of the cooled state's energy. In that state the Cm–Cm pairs at 5.02 Å that are parallel in this order have a mean cosine of −0.34, and the Cm–Cm pairs at 5.02 Å that are opposed in this order have a mean cosine of +0.06.", "In a classical Monte Carlo (UppASD) the cooled state orders at 20 K, against 67 K in mean field. That state isn't the collinear order that was calculated. The Curie–Weiss temperature is −25 K for these classical spins.", "With the same couplings, quantum spins that all had one S would have mean-field and Curie–Weiss temperatures (S + 1)/S times as large as these classical ones. But the model's moments differ in size, and if the real spins do too, no such factor holds.", "The remaining notes are on the crystal's structure and ground state.", "The ground state's band edges weren't searched for again with spin–orbit coupling, so its gap with that may be too wide."]}, "run_times": {"this_property": ["r²SCAN+U single point, 4 runs (36 atoms, spin-polarised): from 16 s (16 k-points) to 75 s (18 k-points) on 16 vCPUs, summing to 2.2 min.", "r²SCAN+U single point, 9 runs (spin-polarised): from 74 s (18 atoms, 32 k-points) to 2.5 min (36 atoms, 16 k-points) on 4 vCPUs (Intel Xeon), summing to 16 min.", "UppASD, classical Heisenberg Monte Carlo temperature scan with the model's ground state (8 spins and 32 couplings per cell, supercells of some thousands of spins): 32 s on 16 vCPUs (AMD EPYC).", "Together these used 1.8 vCPU-hours."]}}